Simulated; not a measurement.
{"formula": "AgRhO2", "space_group": "R-3m", "property": "surface energy and band edges", "of": {"face": "(0 1 -1 2)", "termination": "O, with AgRh at 0.58 Å beneath it as cut"}, "method": {"name": "r²SCAN on a slab, with HSE06 for the band edges that are marked so", "program": "dft", "known_error": "In our tests on ten faces, ionisation energies were on average 0.4 eV off in HSE06 and 0.8 in r²SCAN, and up to 1.1 and 1.7 too low (MgO), and seven faces' affinities 0.3 and 0.4 eV off on average, and up to 0.9 and 1.2; the surface energy is untested."}, "notes": ["The band edges are the crystal's own, and leave out the face's states in the gap.", "The cut breaks 10.0 Ag–Ag (3.07 Å) and 10.0 Rh–O (2.04 Å) bonds per nm², for the two new faces together.", "The slab is bare and stoichiometric. A learned potential (PET-OMat) chose its cut and starting positions, from which r²SCAN relaxed it, with its middle held. A reconstruction may have been missed.", "The remaining notes are on the crystal's structure and ground state.", "r²SCAN puts Cu's and Ag's filled d levels too high, so such a compound's gap is typically 0.8 to 1.5 eV too narrow, and can close."], "structure": {"cell": {"a": 3.075, "c": 18.684}, "sites": [["Ag", "3a", 0, 0, 0], ["Rh", "3b", 0, 0, 0.5], ["O", "6c", 0, 0, 0.1126]], "relaxed_in": "r²SCAN", "starting_structure": "a calculated one from the Materials Project", "slab": {"atoms": 32, "thickness_A": 20.5, "surface_cell": {"a": 3.07, "b": 6.48, "gamma": 90.0}}}, "values": {"surface_energy_J_per_m2": 1.18, "ionisation_energy_eV": 4.97, "electron_affinity_eV": 4.11, "ionisation_energy_hse06_eV": 5.72, "electron_affinity_hse06_eV": 3.61, "gap_at_face_eV": 0.55, "filled_surface_states_above_valence_top_eV": 0.31, "tensile_surface_stress_averaged_over_directions_N_per_m": 0.4, "outer_atoms_move_out_from_slab_middle_A": {"O": -0.11}}, "ground_state": {"method": "r²SCAN", "program": "dft", "energy_above_hull_meV_per_atom": 0, "magnetic_order": "none"}, "notes_on_the_results": {"notes": ["The band edges in HSE06 rest on its gap for the crystal, of 2.11 eV. In our tests on eight semiconductors of Ru or Ir, HSE06's gaps were 0.3 eV wider than measured on average, and r²SCAN's were the nearer in six."]}, "run_times": {"this_property": ["The learned potential PET-OMat, first guess at the structure, which DFT may not use (4 atoms): 9 s on 4 vCPUs (AMD EPYC).", "The learned potential PET-OMat, screening and relaxations of candidate slabs, 3 runs (at most 128 atoms): from 54 s (1 face) to 3.5 min (12 faces) on 16 vCPUs (AMD EPYC), summing to 5.5 min.", "r²SCAN single point, 7 runs: from 8 s (4 atoms, 600 k-points) to 23 s (4 atoms, 3,564 k-points) on 4 vCPUs (AMD EPYC), summing to 1.8 min.", "r²SCAN single point, 8 runs: from 11 s (16 atoms, 324 k-points, cell with vacuum) to 87 s (64 atoms, 90 k-points, cell with vacuum) on 16 vCPUs (AMD EPYC), summing to 4.3 min.", "r²SCAN relaxation in a fixed cell (12 atoms, 64 k-points, cell with vacuum, 5 steps): 17 s on 4 vCPUs (AMD EPYC).", "r²SCAN relaxation in a fixed cell, 7 runs (cell with vacuum): from 7 s (12 atoms, 144 k-points, 4 steps) to 93 s (48 atoms, 16 k-points, 15 steps) on 16 vCPUs (AMD EPYC), summing to 5.0 min.", "HSE06 single point with band energies (4 atoms, 432 k-points, bands at 4 k-points): 14 s on 16 vCPUs (AMD EPYC).", "r²SCAN single point with band energies (4 atoms, 432 k-points, bands at 1 k-point): 5 s on 4 vCPUs (AMD EPYC).", "r²SCAN single point with band energies (32 atoms, 50 k-points, bands at 28 k-points, cell with vacuum): 27 s on 16 vCPUs (AMD EPYC).", "HSE06 single point, 2 runs (cell with vacuum): 47 s (12 atoms, 49 k-points) and 3.7 min (24 atoms, 18 k-points) on 16 vCPUs (AMD EPYC).", "HSE06 single point, unfinished (48 atoms, 14 k-points, cell with vacuum): 5.0 h on 16 vCPUs (AMD EPYC).", "Together these used 86 vCPU-hours.", "These runs were for 3 cuts of its faces together."]}}